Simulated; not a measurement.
{"formula": "Ba3Nb2O2(PO4)4", "space_group": "P-1", "property": "point defect", "of": {"defect": "interstitial Ba"}, "method": {"name": "r²SCAN supercell at one k-point, searched from several starting structures in PBEsol, relaxed in VASP, given its energies by single points in our DFT code, corrected for its size, and set against HSE06's band edges", "program": "VASP 6.6.1 for the supercells' structures, with our DFT code for their energies, our DFT code for the band edges and the permittivity, and pydefect 0.10.1 for the correction", "known_error": "This sort of defect wasn't checked systematically, but donors' levels deeper than 0.1 eV were 0.4 eV from measured ones on average, and anion vacancies' 0.6 eV; formation energies were 0.5 eV off for Schottky and Frenkel pairs, nearly all in halides, and a like calculation of neutral oxygen vacancies was 0.8 eV off. All those tests but the oxygen vacancies' had VASP's energies for the supercells, and not our DFT code's. The cells weren't relaxed again in our DFT code, which would usually change the energies only slightly. A capture's relaxation and emission peak are more sensitive to that."}, "notes": ["Charges from +2 to 0 were calculated, in a supercell of 81 atoms whose images lie 11.1 Å apart. There, at one mean-value k-point, away from Γ, VASP relaxed six defect structures with PBEsol, and then, with r²SCAN, the best at each charge that the defect held. A relaxation stops, often at its first step in the second functional, once it is predicted to gain under 4 meV more in the first or 8 meV in the second, and that gain is counted. One that runs out of steps may have up to 50 meV left. The size correction (after Kumagai and Oba) uses a static permittivity of 8.2 to 12.4 by axis.", "Only its likeliest places were calculated, so a lower one may have been missed. Only the nearest neighbours are listed, so longer bonds may be left out. In such a compound of Nb, HSE06's gap may be too wide as well as too narrow, and the levels' depths err with it. The edges' error also passes into the formation energies of charged states, and of those with a shallow or localised carrier.", "The remaining notes are on the crystal's structure and ground state.", "In a wide-gap oxide of Ti, V, Nb, Ta, Mo or W, the gap in r²SCAN is typically 0 to 15% below the measured edge of absorption, by our tests."], "caution": "Some of these results are doubtful; see the notes after them.", "values": {"host_band_gap_eV": 4.89, "stable_charges": [2, 1, 0], "further_charges_may_be_stable": true, "transition_levels": [{"charges": "+2/+1", "above_valence_band_eV": 3.93, "below_conduction_band_eV": 0.96}, {"charges": "+1/0", "above_valence_band_eV": null, "below_conduction_band_eV": null}], "formation_energy_with_fermi_level_at_valence_band_top_eV": {"+2": -4.75, "+1": -0.82, "0": null}, "formation_energy_with_fermi_level_in_mid_gap_eV": 0.15, "growth_for_these_energies": {"favours_the_defect": "most", "chemical_potentials_from_elements_at_0_K_eV": {"Ba": -4.42}, "in_equilibrium_with": ["solid Ba₂P₂O₇ from the Materials Project", "solid NbP from the Materials Project", "solid BaNb₂O₆ from the Materials Project"]}, "opposite_growth": {"chemical_potentials_from_elements_at_0_K_eV": {"Ba": -6.92}, "in_equilibrium_with": ["O₂ gas at 1000 K and 1 bar", "solid Ba₂P₂O₇ from the Materials Project", "solid NbO(PO₄) from the Materials Project"], "adds_to_formation_energy_eV": 2.49}, "unpaired_electrons": {"+2": 0, "+1": 1}, "capture_of_a_carrier": {"charge_before": 1, "captures": "hole", "zero_phonon_line_eV": 3.93, "relaxation_energy_eV": 0.73, "mean_phonon_energy_meV": 98, "huang_rhys_factor": 7.5, "classical_barrier_to_nonradiative_capture_eV": 3.52, "emission_peak_if_radiative_eV": 3.2, "emission_width_at_300_K_eV": 0.64}}, "structure": {"cell": {"a": 4.943, "b": 8.986, "c": 9.564, "alpha": 87.42, "beta": 79.97, "gamma": 78.92}, "sites": [["Ba", "1a", 0, 0, 0], ["Ba", "2i", 0.5056, 0.7706, 0.4067], ["Nb", "2i", 0.2339, 0.6162, 0.7714], ["P", "2i", 0.2034, 0.6306, 0.1396], ["P", "2i", 0.3188, 0.1232, 0.2793], ["O", "2i", 0.034, 0.7525, 0.2406], ["O", "2i", 0.0462, 0.1871, 0.2169], ["O", "2i", 0.0652, 0.4902, 0.1396], ["O", "2i", 0.249, 0.0676, 0.4304], ["O", "2i", 0.232, 0.5691, 0.5956], ["O", "2i", 0.2558, 0.6919, 0.9878], ["O", "2i", 0.4677, 0.2608, 0.2865], ["O", "2i", 0.4881, 0.5718, 0.1913], ["O", "2i", 0.4935, 0.0011, 0.1797]], "relaxed_in": "r²SCAN", "starting_structure": "a measured one from the Crystallography Open Database"}, "ground_state": {"method": "r²SCAN", "program": "our DFT code", "energy_above_hull_meV_per_atom": 0, "magnetic_order": "none"}, "notes_on_the_results": {"notes": ["Aligned by the mean electrostatic potential, HSE06's valence-band top lies 0.80 eV below r²SCAN's, and its conduction-band bottom 0.44 eV above r²SCAN's, whose gap is 3.66 eV with the supercell's settings. Unless it is said below, a deep level stays put while those edges move, so its depth changes by that edge's shift.", "The formation energies and levels are from single points in our DFT code with r²SCAN, at the same k-point, on the structures that VASP relaxed: the perfect cell's and the defect's at charges of +2, +1 and 0. The elements' energies are our DFT code's too, as the chemical potentials are. The structures, the spins, the orbitals that decide which states count, the band masses and the relaxation that follows a capture are VASP's. So are r²SCAN's own gap and band edges above, and the energy by which the perfect crystal traps a carrier, which therefore compares only roughly with the energies here.", "The level (+1/0) isn't given: a further electron may well be held like the one before it, but this method can't show how deeply. It isn't known whether the defect can turn negative.", "At a charge of +2, it has 5 O at 2.48 to 2.82 Å, and one Ba atom has moved 1.3 Å away from it. At a charge of +1, with one unpaired electron and 65% of the atoms' spin on one Nb, it has 5 O at 2.46 to 2.83 Å, and one Ba atom has moved 1.3 Å away from it.", "From its element at 0 K, whatever else that would form, it costs 4.43 eV less.", "At a charge of +1 the defect can capture a hole from the valence-band top, which frees 3.93 eV. The atoms then move, by 2.0 amu^½ Å in mass-weighted distance, and give 0.73 eV to phonons, so the emission peaks at 3.20 eV. Of that relaxation, 0.35 eV is the correction for the cell's size, mostly for the ions' polarisation beyond it. The motion and its forces are only those within the cell. By the forces that set off that motion, the phonons' mean energy is 98 meV, and so the Huang–Rhys factor is 7.5. That makes the band 0.63 eV wide at half its height in the cold, and 0.64 eV at 300 K. The two states' parabolas cross 3.5 eV up, which is the classical barrier to capture without light. Any error in HSE06's gap passes into these energies. Stiff modes rule the phonons' mean energy, so the Huang–Rhys factor is a lower bound. The hole is taken from its band's edge, though by this method it first traps itself in this crystal, by 1.08 eV, which would lower the zero-phonon line by as much. In our tests in GaN, this method's emission peaks were 0.15 to 0.9 eV too low.", "These further numbers aren't settled. By r²SCAN's own states, at +2, +1 and 0, (+1/0) lies 0.65 eV inside the conduction band. A carrier in a wide orbital is counted from its band edge there, and moves with it from r²SCAN to HSE06. The energy of so spread an electron depends on the cell. At its one k-point, the perfect crystal's lowest empty level lies 0.00 eV above the conduction-band bottom.", "These numbers aren't settled, and are only for information. With the Fermi level at the valence-band top, the formation energy came out at 3.85 eV or less at a charge of 0. A bound isn't a run's energy, but that of the next charge with a weakly bound carrier added.", "O₂ is taken as no richer than at 1000 K and 1 bar, and all else is at 0 K. With the Fermi level less than 2.37 eV above the valence-band top its energy is below zero, so it would form until it had pushed the Fermi level back."]}, "run_times": {"this_property": ["Our DFT code, r²SCAN single point, 5 runs: from 17 s (27 atoms, 24 k-points) to 2.5 min (82 atoms, 1 k-point, charged cell) on 4 vCPUs, summing to 6.1 min.", "Our DFT code, HSE06 single point with band energies (27 atoms, 16 k-points, bands at 1 k-point): 2.6 min on 16 vCPUs (AMD EPYC).", "Our DFT code, r²SCAN single point with band energies (27 atoms, 54 k-points, bands at 4 k-points): 11 s on 16 vCPUs (AMD EPYC).", "Our DFT code, r²SCAN DFPT Γ-point phonons, permittivity and Born charges with their ground state (27 atoms, 24 k-points, further k-points of its own for the field's response): 68 s on 16 vCPUs (AMD EPYC).", "pydefect, finite-size charge corrections, 8 runs: 2 to 3 s each on 4 vCPUs (AMD EPYC), summing to 18 s.", "Its runs, timed or not, include those on the perfect crystal, and any on an element, but not those behind its hull of competing phases."]}}